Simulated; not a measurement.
{"formula": "Hf2CoNi9", "space_group": "P4/mmm", "property": "magnetic ground state among collinear orders", "method": {"name": "r²SCAN", "program": "dft", "known_error": "On metals of V to Ni other than oxides and halides in our tests, it told rightly whether a magnet has a net moment or is an antiferromagnet in 82 of 96, made strong magnets' net moments 14% too large on average, and gave moments to 13 of 22 that have no magnetic order. Its competing phases and elements may have used any of our builds. Put on one zero, their energies agreed within 0.13 meV per atom in nine of ten, but about one magnetic run in fifty ended in another state."}, "notes": ["The moments are spins alone, and a site's is that within a sphere whose radius is about 0.4 of its atom's shortest bond.", "A label such as Ni1 counts that element's sites, in the structure's order.", "The values with spin–orbit coupling rest on a further run, with no atom moved and the spins started along c. All the others leave it out.", "Moments that are too large can reverse the polarisation's sign, as they do in iron.", "r²SCAN puts the magnetic metals Cr, Fe and Co too low in energy beside many of their compounds, so one that has been made can seem unstable, most of all where that element is among its competing phases.", "In our tests r²SCAN made most magnetic metals' net moments too large, a few by over half. A weak moment can be several times too large, and even a large one may not be real."], "caution": "Some of these results are doubtful; see the notes after them.", "values": {"magnetic_order": "ferromagnetic", "kind_of_order_is_decided_in_this_method": false, "net_moment_μB_per_formula_unit": 4.38, "magnetisation_T": 0.36, "site_moments_μB": {"Co": 2.22, "Ni1": 0.75, "Ni3": 0.04, "Ni4": 0.44}, "spin_polarisation_at_fermi_level_percent": -85, "with_spin_orbit": {"sizes_of_spin_moments_μB": {"Co": 2.22, "Ni": {"from": 0.01, "to": 0.76}}, "net_spin_moment_μB_per_formula_unit": 4.35}, "without_it_on_the_same_k_points": {"sizes_of_spin_moments_μB": {"Co": 2.22, "Ni": {"from": 0.01, "to": 0.76}}, "net_spin_moment_μB_per_formula_unit": 4.36}, "list_of_orders": [{"order": "parallel spins", "energy_meV_per_magnetic_atom": 0}, {"order": "spins opposed in none of the Co–Co pairs at 3.65 Å and all at 10.81 Å", "energy_meV_per_magnetic_atom": 3.3}, {"order": "spins opposed in 1/4 of the Co–Co pairs at 3.65 Å and none at 10.81 Å", "energy_meV_per_magnetic_atom": 43}, {"order": "spins opposed in half of the Co–Co pairs at 3.65 Å and none at 10.81 Å", "energy_meV_per_magnetic_atom": 92}, {"order": "spins opposed in all of the Co–Co pairs at 3.65 Å and none at 10.81 Å", "energy_meV_per_magnetic_atom": 104}]}, "structure": {"cell": {"a": 3.648, "c": 10.806}, "sites": [["Hf", "2g", 0, 0, 0.3257], ["Co", "1a", 0, 0, 0], ["Ni", "1c", 0.5, 0.5, 0], ["Ni", "2e", 0, 0.5, 0.5], ["Ni", "2h", 0.5, 0.5, 0.3282], ["Ni", "4i", 0, 0.5, 0.1527]], "relaxed_in": "r²SCAN", "starting_structure": "a calculated one from the Alexandria database"}, "ground_state": {"method": "r²SCAN", "program": "dft", "energy_above_hull_meV_per_atom": 58}, "notes_on_the_results": {"notes": ["By their coarse meshes of k-points, the list's energies can be several meV off.", "The polarisation is averaged over about 0.1 eV, and is negative since it favours the minority spin.", "The magnetic order is undecided, since the lowest states are too close to rank with confidence. One of them has opposed spins and no net moment, and the values are for another.", "This is the lowest state found from nine collinear starts. The list's distances and energies, per magnetic atom, are from rougher runs with fewer k-points, on the structure relaxed from parallel spins. With the full k-points, and relaxed only where that promised a gain, the best other state lies 2.1 meV per magnetic atom higher. The list leaves out further states, from +92 up. The atoms that count as magnetic here are all of the Co and 1/9 of the Ni."]}}